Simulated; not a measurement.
{"formula": "ScMg5Ag6", "space_group": "Immm", "property": "relaxed structure and formation energy", "method": {"name": "r²SCAN", "program": "dft", "known_error": "On alloys and other crystals with few anions or none in our tests, it missed measured formation enthalpies by 0.05 eV per atom and volumes by 1.5% on average. Its competing phases and elements may have used any of our builds. Put on one zero, their energies agreed within 0.13 meV per atom in nine of ten, but about one magnetic run in fifty ended in another state."}, "notes": ["A learned potential took the relaxation's first steps, and DFT finished it. No distortion of lower symmetry was looked for, except any that an order of spins or orbitals brings, so the crystal may be unstable against one.", "The hull is built from a list of measured and predicted phases of these elements, in the same method. Most of those were relaxed by a learned potential and then loosely by DFT, which in a few left the potential's cell as it was.", "In our tests the cohesive energies of 22 transition metals missed by 0.4 eV per atom on average, and a compound carries its elements' errors in proportion.", "The states at the Fermi level are averaged over about 0.1 eV.", "A label such as Mg1 counts that element's sites, in the structure's order.", "The formation energy is relative to hcp Sc (ferromagnetic in r²SCAN, unlike the real metal; the moments lower that metal by about 40 meV per Sc atom), hcp Mg and fcc Ag.", "Our list of phases has no other structure of this formula, so none was compared."], "values": {"formation_energy_eV_per_atom": -0.208, "energy_above_hull_meV_per_atom": 21, "cohesive_energy_eV_per_atom": 2.69, "band_gap_eV": 0.0, "states_at_fermi_level_per_eV_per_atom": 0.4, "unenhanced_sommerfeld_coefficient_mJ_per_K2_per_mol_of_atoms": 0.95, "density_g_per_cm3": 6.11, "volume_Å3_per_atom": 18.43, "magnetic_order": "none", "dimensions_of_bonding": 3, "is_polar": false, "nearest_neighbours_Å": {"Mg–Ag": 2.86, "Sc–Ag": 2.89}, "neighbours": {"Sc": "8 Ag (4 at 2.89 and 4 at 2.90 Å) and 6 Mg at 3.32 Å", "Mg1": "8 Ag at 2.88 Å, 2 Sc at 3.32 Å and 4 Mg at 3.33 Å", "Mg2": "8 Ag (2 at 2.87 and 6 at 2.88 Å) and 6 Mg (2 at 3.32, 2 at 3.33 and 2 at 3.35 Å)", "Mg3": "8 Ag (2 at 2.86, 2 at 2.87 and 4 at 2.90 Å), 2 Sc at 3.32 Å and 4 Mg (2 at 3.32 and 2 at 3.35 Å)", "Ag1": "6 Mg (2 at 2.86, 2 at 2.87 and 2 at 2.88 Å), 2 Sc at 2.89 Å and 6 Ag (1 at 3.31, 1 at 3.33 and 4 at 3.34 Å)", "Ag2": "7 Mg (1 at 2.87, 4 at 2.88 and 2 at 2.90 Å), 1 Sc at 2.90 Å and 6 Ag at 3.29 to 3.35 Å"}, "lowest_mixture_of_other_formulas": [{"formula": "MgAg", "space_group": "Pm-3m", "share_of_atoms": 0.667, "formation_energy_eV_per_atom": -0.211, "structure_is_from": "the Materials Project"}, {"formula": "ScMgAg2", "space_group": "Fm-3m", "share_of_atoms": 0.333, "formation_energy_eV_per_atom": -0.263, "structure_is_from": "the Materials Project"}], "energy_above_that_mixture_meV_per_atom": 21}, "structure": {"cell": {"a": 4.723, "b": 6.642, "c": 14.099}, "sites": [["Sc", "2a", 0, 0, 0], ["Mg", "2d", 0.5, 0, 0.5], ["Mg", "4i", 0, 0, 0.3338], ["Mg", "4j", 0.5, 0, 0.1652], ["Ag", "4h", 0, 0.2492, 0.5], ["Ag", "8l", 0, 0.2524, 0.168]], "relaxed_in": "r²SCAN", "before_relaxation": {"source": "a calculated one from the Alexandria database", "space_group": "Immm", "cell": {"a": 4.749, "b": 6.763, "c": 14.093}, "sites": [["Sc", "2a", 0, 0, 0], ["Mg", "2d", 0.5, 0, 0.5], ["Mg", "4i", 0, 0, 0.3333], ["Mg", "4j", 0.5, 0, 0.1642], ["Ag", "4h", 0, 0.2464, 0.5], ["Ag", "8l", 0, 0.2542, 0.1682]]}}, "notes_on_the_results": {"notes": ["The relaxed crystal is itself among the listed phases, one from Alexandria.", "No lower state came from starting with parallel or opposed spins."]}, "run_times": {"relaxation_and_ground_state": ["The learned potential PET-MAD, first guess at the structure, which DFT may not use (12 atoms): 17 s on 4 vCPUs (AMD EPYC).", "r²SCAN single point, 7 runs (12 atoms): from 12 s (144 k-points, light settings) to 19 s (144 k-points, spin-polarised, light settings) on 4 vCPUs (AMD EPYC), summing to 1.8 min.", "r²SCAN single point, 5 runs: from 10 s (12 atoms, 432 k-points) to 24 s (24 atoms, 120 k-points, spin-polarised, light settings) on 16 vCPUs (AMD EPYC), summing to 92 s.", "r²SCAN relaxation (12 atoms, 200 k-points, 5 steps): 14 s on 16 vCPUs (AMD EPYC).", "r²SCAN single point with band energies (12 atoms, 192 k-points, bands at 175 k-points): 12 s on 16 vCPUs (AMD EPYC).", "Together these used 40 vCPU-minutes."]}}